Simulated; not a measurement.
{"formula": "BaSi(PO4)2", "space_group": "C2/m", "property": "relaxed structure and formation energy", "method": {"name": "r²SCAN", "program": "dft", "known_error": "On oxides and halides in our tests, it missed measured formation enthalpies by 0.07 eV per atom and volumes by 1% on average. Its competing phases and elements may have used any of our builds. Put on one zero, their energies agreed within 0.13 meV per atom in nine of ten, but about one magnetic run in fifty ended in another state."}, "notes": ["A learned potential took the relaxation's first steps, and DFT finished it. No distortion of lower symmetry was looked for, except any that an order of spins or orbitals brings, so the crystal may be unstable against one.", "The hull is built from a list of measured and predicted phases of these elements, in the same method. Most of those were relaxed by a learned potential and then loosely by DFT, which in a few left the potential's cell as it was.", "A label such as O1 counts that element's sites, in the structure's order.", "Our list of phases has no other structure of this formula, so none was compared.", "The gap in r²SCAN is typically 20 to 30% too narrow, by our tests."], "values": {"formation_energy_eV_per_atom": -2.83, "energy_above_hull_meV_per_atom": 0, "cohesive_energy_eV_per_atom": 5.85, "band_gap_eV": 6.22, "gap_is_direct": false, "least_direct_gap_eV": 6.28, "density_g_per_cm3": 3.93, "volume_Å3_per_atom": 12.5, "magnetic_order": "none", "dimensions_of_bonding": 3, "is_polar": false, "nearest_neighbours_Å": {"P–O": 1.52, "Si–O": 1.73, "Ba–O": 2.77}, "neighbours": {"Ba": "10 O (2 at 2.77, 4 at 2.84 and 4 at 2.97 Å)", "Si": "6 O (2 at 1.73 and 4 at 1.79 Å) [SiO₆ octahedron]", "P": "4 O (2 at 1.52 and 2 at 1.55 Å)", "O1": "1 P at 1.52 Å and 1 Si at 1.73 Å (P–O–Si 149°)", "O2": "1 P at 1.52 Å and 3 Ba (1 at 2.77 and 2 at 2.97 Å)", "O3": "1 P at 1.55 Å, 1 Si at 1.79 Å (P–O–Si 138°) and 1 Ba at 2.84 Å"}, "shortest_distances_of_other_pairs_Å": {"Ba–Si": 3.83}, "lowest_mixture_of_other_formulas": [{"formula": "Si5O(PO4)6", "space_group": "R-3", "share_of_atoms": 0.5, "formation_energy_eV_per_atom": -2.603, "structure_is_from": "the Materials Project"}, {"formula": "Ba2P2O7", "space_group": "Pnma", "share_of_atoms": 0.458, "formation_energy_eV_per_atom": -3.018, "structure_is_from": "the Materials Project"}, {"formula": "SiO2", "space_group": "P3_221", "share_of_atoms": 0.042, "formation_energy_eV_per_atom": -3.021, "structure_is_from": "the Materials Project"}], "energy_above_that_mixture_meV_per_atom": -19}, "structure": {"cell": {"a": 7.902, "b": 4.974, "c": 7.658, "beta": 94.73}, "sites": [["Ba", "2a", 0, 0, 0], ["Si", "2c", 0, 0, 0.5], ["P", "4i", 0.3658, 0, 0.6909], ["O", "4i", 0.2171, 0, 0.5524], ["O", "4i", 0.3203, 0, 0.8793], ["O", "8j", 0.0233, 0.2478, 0.3348]], "relaxed_in": "r²SCAN", "before_relaxation": {"source": "a calculated one from the Open Quantum Materials Database", "space_group": "C2/m", "cell": {"a": 7.858, "b": 4.974, "c": 7.576, "beta": 94.72}, "sites": [["Ba", "2a", 0, 0, 0], ["Si", "2c", 0, 0, 0.5], ["P", "4i", 0.3663, 0, 0.694], ["O", "4i", 0.219, 0, 0.5504], ["O", "4i", 0.3195, 0, 0.8848], ["O", "8j", 0.021, 0.2474, 0.3312]]}}, "notes_on_the_results": {"notes": ["Through its 10 O, Ba shares edges with 6 Ba, 2 Si and 4 P, and corners with 2 P. Through its 6 O, Si shares edges with 2 Ba, and corners with 6 P. Through its 4 O, P shares edges with 2 Ba, and corners with 1 Ba and 3 Si.", "The formation energy is relative to bcc Ba, diamond Si, black P (measured enthalpies usually start from red P or else from white P, which lies higher) and O₂ molecules.", "The relaxed crystal is itself among the listed phases, one from OQMD.", "No moments survive from a start with parallel spins.", "The band gap is indirect, from the zone-boundary point k = (0, 0, 0.5) to Γ. The least direct gap lies at Γ. Here k is in the reciprocal axes of the conventional cell."]}, "run_times": {"relaxation_and_ground_state": ["r²SCAN single point, 2 runs (12 atoms): 7 s (64 k-points, spin-polarised) and 10 s (256 k-points) on 4 vCPUs (AMD EPYC).", "r²SCAN relaxation (12 atoms, 64 k-points, 5 steps): 6 s on 4 vCPUs (AMD EPYC).", "r²SCAN single point with band energies (12 atoms, 64 k-points, bands at 125 k-points): 6 s on 16 vCPUs (AMD EPYC).", "r²SCAN single point with band energies (12 atoms, 64 k-points, bands at 20 k-points): 11 s on 4 vCPUs (Intel Xeon).", "Together these used 3.9 vCPU-minutes."]}}